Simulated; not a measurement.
{"formula": "CuZrTiO5", "space_group": "P2_12_12_1", "property": "orbital make-up of the electronic states", "method": {"name": "r²SCAN+U (U = 3 eV on Cu and 1.4 eV on Ti), with Löwdin's projections of the states", "program": "our DFT code", "known_error": "In our tests on eleven compounds of Cr to Ni, VASP's U, which acts on other orbitals than our DFT code's, gave the d states 1 to 9 points more of the valence edge, in one made the lowest empty state another band's, and moved the d states' centre up by up to 0.4 eV and the anion's p down by up to 0.6 in the five where those were compared, while another choice of orbitals often changes a share by 10 to 60% of itself."}, "notes": ["Our DFT code projects the states on free atoms' orbitals, made orthogonal by Löwdin's method, and our own script averages over energy, so counts and shares are approximate.", "A shell's centre is the mean energy of the middle 80% of its filled states, over all its element's atoms, and its marks are the means around their 10% and 90% points. Its count includes its share of the bonds, so a formally empty shell has one too.", "What a shell has below the lowest energy that is counted, as in the 2s bands of N, O and F, is left out, so its count can be short.", "Energies are from the valence-band top, and states are counted down to −12 eV. A shell may have gaps between its marks, so its centre is a mean and needn't be a level. Weight in a distant band can pull a mark far out, and the centre too.", "The U lowers the filled states of the shell that it acts on and raises the empty ones, so these figures depend on its size.", "The shares of the highest filled and the lowest empty state are means over any states that are degenerate with them. Those within 0.3 eV can differ, since a flatter band nearby can outweigh that state.", "The rest of the states lies in shells that aren't named, such as most elements' outer s, or in no orbital, as between the atoms. Most metals' empty p shells aren't projected on, so their neighbours' counts and shares take in part of that weight.", "The remaining notes are on the crystal's structure and ground state.", "In our tests on ten oxides and oxychlorides of divalent Cu, the gap in r²SCAN with a U missed measured ones by 0.4 eV on average, and was from 1.0 too narrow to 0.4 too wide.", "r²SCAN+U can choose the wrong magnetic order, or give one to a crystal that really has none."], "caution": "The crystal's structure or ground state is in some doubt; see the notes after the results.", "values": {"filled_shells": {"Cu 3d": {"electrons_per_atom": 9.2, "centre_eV": -3.22, "lower_mark_eV": -5.4, "upper_mark_eV": -1.3}, "Zr 4d": {"electrons_per_atom": 1.7, "centre_eV": -3.79, "lower_mark_eV": -5.4, "upper_mark_eV": -1.7}, "Ti 3d": {"electrons_per_atom": 1.9, "centre_eV": -3.85, "lower_mark_eV": -5.3, "upper_mark_eV": -1.7}, "O 2p": {"electrons_per_atom": 5.0, "centre_eV": -2.97, "lower_mark_eV": -5.1, "upper_mark_eV": -1.0}}, "shares_within_0.3_eV_of_the_valence_band_top_percent": {"O 2p": 68, "Cu 3d": 23, "Ti 3d": 3, "Zr 4d": 2, "the rest": 4}, "shares_within_0.3_eV_of_the_conduction_band_bottom_percent": {"Cu 3d": 58, "O 2p": 22, "Ti 3d": 12, "Zr 4d": 2, "the rest": 5}, "shares_of_the_highest_filled_state_percent": {"O 2p": 73, "Cu 3d": 20, "Ti 3d": 3, "Zr 4d": 1, "the rest": 3}, "shares_of_the_lowest_empty_state_percent": {"Cu 3d": 59, "O 2p": 19, "Ti 3d": 13, "Zr 4d": 2, "the rest": 7}}, "structure": {"cell": {"a": 3.599, "b": 6.717, "c": 14.69}, "sites": [["Cu", "4a", 0.001, 0.093, 0.2546], ["Zr", "4a", 0.0818, 0.1676, 0.9035], ["Ti", "4a", 0.099, 0.6486, 0.9256], ["O", "4a", 0.0773, 0.3378, 0.1885], ["O", "4a", 0.0861, 0.384, 0.0153], ["O", "4a", 0.0988, 0.8491, 0.0372], ["O", "4a", 0.1087, 0.4458, 0.8397], ["O", "4a", 0.1124, 0.8695, 0.8509]], "relaxed_in": "r²SCAN+U (U = 3 eV on Cu and 1.4 eV on Ti)", "starting_structure": "a measured one from the Crystallography Open Database"}, "ground_state": {"method": "r²SCAN+U", "program": "our DFT code", "energy_above_hull_meV_per_atom": 24, "magnetic_order": "antiferromagnetic"}, "notes_on_the_results": {"notes": ["The remaining notes are on the crystal's structure and ground state.", "The electrons with a U may settle in several states, and this is the lowest that a search found in this cell."]}, "run_times": {"this_property": ["Our DFT code, r²SCAN+U single point with density of states (32 atoms, 84 k-points, 576-point k-mesh for the density of states, spin-polarised): 6.1 min on 16 vCPUs (AMD EPYC)."]}}